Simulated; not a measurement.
{"stack_from_the_bottom_up": "Mo(110) | about 7.5 N atoms per nm² | W(110)", "subject": "The electrical resistance and the adhesion of a join that holds foreign atoms, such as an etch, a precursor or the air leaves, as at the floor of a via in a chip's wiring.", "series": ["Mo(110) | about 7.5 N atoms per nm² | another conductor (what changes is that conductor, and with it the match of the lattices)", "W(110) | about 7.5 N atoms per nm² | another conductor (what changes is that conductor, and with it the match of the lattices)", "About 7.5 foreign atoms per nm² between Mo(110) and W(110) (what changes is their element)"], "method": {"structure": "Plane-wave PAW r²SCAN in our DFT code, at 0 K, with a smooth cutoff centred on 510 eV and no spin–orbit coupling. The slab has 84 atoms and 56 Å², with vacuum beyond it and a dipole correction. Its crystals share one plane lattice, at which each bulk was relaxed along the normal. Each lead's outer planes keep that bulk's spacing, and the upper ones move as one block. The rest was relaxed with 14 k-points in the plane and 0.2 eV of Gaussian smearing, without spin.", "search": "The learned potentials PET-MAD-XS and PET-MAD proposed forms, in 1,845 relaxations and short anneals. Those varied each crystal's translation and twin, the foreign atoms' places, and the number of each lead's atoms at its face (by whole formula units), which come from or go to its bulk. 3 of 4 independent searches ended within 0.01 J/m² of PET-MAD's lowest. r²SCAN relaxed 12 forms, and the lowest that kept both leads' crystals whole is given. The faces, their orientation and the repeat were chosen, and the foreign atoms were kept at the join and from forming a gas's molecules, so their loss wasn't tried.", "resistance": "Landauer transmission at zero bias between two semi-infinite perfect crystals, from plane-wave PAW DFT in our DFT code, in r²SCAN, PBEsol, LAK (the meta-GGA of Lebeda, Aschebrock and Kümmel) and PBEsol+SOC (with spin–orbit coupling), all on one structure. The junction's potential comes from a slab of 164 atoms, with about 15 Å or more of each crystal, k-points that span 38 Å or more, a Gaussian smearing of 0.1 eV and no search for lower electronic states. Each crystal's potential comes from a bulk run of its own. The plane waves fade out smoothly around 510 eV in r²SCAN, 480 eV in PBEsol, 570 eV in LAK and 480 eV in PBEsol+SOC. The conductance per area, G, is averaged over the electrons' energies at 300 K, with the atoms at rest, and is summed over 100 inequivalent k-points in r²SCAN, on a fixed mesh of 14×14. With G₁ and G₂ the perfect crystals' ballistic conductances, the specific resistance is 1/G − (1/G₁ + 1/G₂)/2, a formula that takes the arriving electrons' directions to be randomised. 1 fΩ m² is 10⁻¹⁵ Ω m².", "adhesion": "The work of separation is the least that was found for a cut at the join, with the foreign atoms free to take any place on either face, so a fast crack may need more. The leads' atoms only relax after each such move, though that can rebuild a face. None comes from or goes to the bulk on parting, so the faces keep any vacancies of the join. The potentials relaxed 692 partings, and r²SCAN their best 6. Those came from two independent searches, whose works agreed within 0.01 J/m². They tried other places for the foreign atoms only in cuts that ran among them or within about a plane of the nearest, though then from any depth, and only relaxed the other cuts. Since that had left out the cut between the two conductors, two more searches tried other places there too, in 690 partings. r²SCAN relaxed 6 of those, and none was over 0.01 J/m² lower. Each half keeps the stack's plane lattice, and was shaken and relaxed by r²SCAN, with no other search for reconstructions. The energies are single points with 32 k-points and 0.15 eV of smearing, extrapolated to none, each with a search for lower electronic states, which tries other magnetic orders in r²SCAN only. PBEsol and RPBE use r²SCAN's structures, scaled evenly to their own mean volume of the two leads."}, "checks_and_errors": {"resistance": "This method missed its lab check. On sharp joins of 27 pairs of elemental metals, the main method differed from the resistances measured in cold, mostly sputtered multilayers by a factor of 1.8 on average, with 16 too high, and several off by over threefold. A magnet counted by a quarter of the sum of its two spins' resistances. Without the 4 pairs that mix most in those samples the mean factor was 1.6. Where two pairs' measurements differ by over 75%, it ordered them rightly 83% of the time. Through a layer of h-BN it was many orders of magnitude under the one measurement, whose transferred sheet may not have been in clean contact. We found no usable measurement for a conducting liner, a residue or a compound's join. As a second code, SIESTA with TBtrans repeated 88 of our smaller junctions in PBEsol, on the same structures and by the same formula. Of those, 53 had a liner or residue, and 81 were drawn at random. It gave no result on 2 more. It hadn't finished 2 more. Our DFT code's whole resistance differed from SIESTA's by a median 1.9%, and by at most 17%.", "adhesion": "Works of adhesion missed our lab check, on 12 similar pairs, nearly all with Cu. Clean cells at 0 K differed from the measurements, most of which were made hot, by 99% of their size on average (10 too high).", "our_tests_of_these_stacks": "In 12 stacks, longer leads with refined k-points moved the resistance by under 4%, but by 9% through graphene. In eight, denser k-points moved the work by under 1%. The structure is far less sure. Nearly tied forms have differed twofold in resistance. In ten such joins a repeat of 1.6 to 2 times the area, with nearly the same amount, changed the resistance by a median 11% and by up to 33%. It changed the work by a median 11% and by up to 43%, except that the weakest join's doubled. Those changes include any misses of the searches. In 12 drawn at random, a search of twice the effort from another seed ended over 0.01 J/m² lower twice and higher twice, by up to 0.09 J/m² (about 4% of a typical work). ", "limits": "A join with foreign atoms is in the lowest form that was found with the conductors' faces free to rearrange, and not as a process would leave it. Leads of one conductor are aligned or twinned, so their clean join has no ordinary grain boundary and little or no resistance, whereas two conductors' has its own. The repeat is too small for wide islands. Semilocal functionals can make an oxide or a halide conduct too well."}, "layers_in_r²SCAN": {"lower Mo": {"crystal": "bcc", "surface_cells": 8, "principal_strains_in_the_plane_percent": [0.3, 0.3], "strain_along_the_normal_percent": -0.3}, "N": {"atoms": {"N": 4}, "atoms_per_nm2": 7.1, "range_of_their_heights_A": 0.03}, "upper W": {"crystal": "bcc", "surface_cells": 8, "principal_strains_in_the_plane_percent": [-0.3, -0.3], "strain_along_the_normal_percent": 0.2, "least_angle_between_its_closest_rows_and_those_of_the_crystal_below_deg": 0}, "atoms_added_to_the_lower_and_the_upper_lead's_perfect_face": [0, 0]}, "resistance": {"by_method": {"r²SCAN": {"specific_resistance_fOhm_m2": 1.06, "conductance_per_fOhm_m2": 0.4736, "perfect_crystal's_ballistic_conductance_per_fOhm_m2": {"lower Mo": 1.15, "upper W": 0.807}, "percent_of_channels_reflected": {"lower Mo": 59.0, "upper W": 41.3}, "percent_that_must_reflect_for_want_of_a_channel_at_the_same_wavevector_of_this_cell": {"lower Mo": 31.0, "upper W": 1.0}, "change_in_the_resistance_on_every_other_k_point_percent": 0.3}, "PBEsol": {"specific_resistance_fOhm_m2": 0.985, "conductance_per_fOhm_m2": 0.508, "perfect_crystal's_ballistic_conductance_per_fOhm_m2": {"lower Mo": 1.19, "upper W": 0.888}, "percent_of_channels_reflected": {"lower Mo": 57.3, "upper W": 42.8}, "percent_that_must_reflect_for_want_of_a_channel_at_the_same_wavevector_of_this_cell": {"lower Mo": 27.0, "upper W": 2.0}, "change_in_the_resistance_on_every_other_k_point_percent": 1.0}, "LAK": {"specific_resistance_fOhm_m2": 1.14, "conductance_per_fOhm_m2": 0.4334, "perfect_crystal's_ballistic_conductance_per_fOhm_m2": {"lower Mo": 1.11, "upper W": 0.7}, "percent_of_channels_reflected": {"lower Mo": 61.1, "upper W": 38.1}, "percent_that_must_reflect_for_want_of_a_channel_at_the_same_wavevector_of_this_cell": {"lower Mo": 38.0, "upper W": 1.0}, "change_in_the_resistance_on_every_other_k_point_percent": 1.0}, "PBEsol+SOC": {"specific_resistance_fOhm_m2": 1.11, "conductance_per_fOhm_m2": 0.4552, "perfect_crystal's_ballistic_conductance_per_fOhm_m2": {"lower Mo": 1.17, "upper W": 0.753}, "percent_of_channels_reflected": {"lower Mo": 61.1, "upper W": 39.5}, "percent_that_must_reflect_for_want_of_a_channel_at_the_same_wavevector_of_this_cell": {"lower Mo": 36.0, "upper W": 0.0}, "change_in_the_resistance_on_every_other_k_point_percent": -1.6}}, "range_across_methods_as_percent_of_their_mean": 14.8, "what_it_adds_to_a_via_of_10_by_10_nm_in_r²SCAN_ohm": 10.6}, "adhesion": {"the weakest cut": {"work_of_separation_J_m2": {"r²SCAN": 4.2, "PBEsol": 4.49, "RPBE": 3.39}, "N_atoms_on_each_half": {"lower": 2, "upper": 2}, "outer_layers_of_each_relaxed_half_ending_at_its_face": {"lower": "8 Mo / 8 Mo / 2 N", "upper": "8 W / 8 Mo / 2 N"}, "work_functions_of_the_parted_faces_in_r²SCAN_eV": {"lower half": 4.75, "upper half": 4.77}}}, "other_low_forms": [{"r²SCAN_energy_over_the_given_form_J_m2": 0.035, "r²SCAN_specific_resistance_fOhm_m2": 1.25}, {"r²SCAN_energy_over_the_given_form_J_m2": 0.1, "r²SCAN_specific_resistance_fOhm_m2": 1.27}], "with_copper_for_comparison": {"Cu(111) | about 7.5 N atoms per nm² | Cu(111)": {"specific_resistance_fOhm_m2": {"r²SCAN": 1.45, "PBEsol": 1.42, "LAK": 1.49}, "work_of_separation_J_m2": {"r²SCAN": 2.31, "PBEsol": 2.48, "RPBE": 1.54}, "notes": ["On parting, 9 Cu of the leads moved by over 1 Å (up to 2.1), and the work includes whatever that rebuilding gains."]}}, "bonds_and_charges_in_r²SCAN": {"N": {"its_atoms": {"N": {"atoms": 4, "mean_bader_charge_e": -1.52}}, "their_neighbours": {"N-N": {"shortest_A": 2.75}, "N-Mo": {"shortest_A": 2.04, "within_2.59_A": {"for_each_atom": 6.0, "mean_A": 2.12}}, "N-W": {"shortest_A": 3.58}}, "the_leads'_atoms_that_it_touches_beyond_that_range": {"Mo": {"atoms": 14, "mean_bader_charge_e": 0.42}}}, "the leads' deeper relaxed planes": {"lower Mo": {"Mo": {"atoms": 9, "mean_bader_charge_e": 0.03}}, "upper W": {"W": {"atoms": 16, "mean_bader_charge_e": 0.01}}}, "net_bader_charge_e_per_nm2": {"N": -10.8}}, "notes": ["From the bottom up, the repeat's layers of atoms around the N are 8 Mo / 8 Mo / 4 N / 8 Mo / 8 W, with 2.2, 1.3, 1.3 and 2.2 Å between their mean heights. The plane there that the fewest bonds between the leads' atoms cross has 46% as many as in the lower crystal, counting a bond as fading from 2.82 to 3.15 Å."], "structure": {"about": "The relaxed slab. Its first 16 atoms and its next 16 are perfect crystal, which the lower and the upper lead continue.", "cell_A": [[7.7401, 0.0, 0.0], [2.58, 7.2974, 0.0], [0.0, 0.0, 34.0]], "atoms_A": [["Mo", 5.16, 3.649, 8.722], ["Mo", 5.16, 6.385, 8.722], ["Mo", 2.58, 1.824, 8.722], ["Mo", 2.58, 4.561, 8.722], ["Mo", 0.0, 0.0, 8.722], ["Mo", 7.74, 2.737, 8.722], ["Mo", 7.74, 5.473, 8.722], ["Mo", 5.16, 0.912, 8.722], ["Mo", 6.45, 4.561, 6.5], ["Mo", 3.87, 0.0, 6.5], ["Mo", 3.87, 2.737, 6.5], ["Mo", 3.87, 5.473, 6.5], ["Mo", 1.29, 0.912, 6.5], ["Mo", 1.29, 3.649, 6.5], ["Mo", 9.03, 6.385, 6.5], ["Mo", 6.45, 1.824, 6.5], ["W", 1.707, 0.306, 24.741], ["W", 4.287, 4.867, 24.741], ["W", 4.287, 2.131, 24.741], ["W", 6.867, 6.692, 24.741], ["W", 6.867, 3.955, 24.741], ["W", 6.867, 1.219, 24.741], ["W", 9.447, 5.779, 24.741], ["W", 1.707, 3.043, 24.741], ["W", 2.997, 1.219, 26.987], ["W", 5.577, 5.779, 26.987], ["W", 5.577, 3.043, 26.987], ["W", 5.577, 0.306, 26.987], ["W", 8.157, 4.867, 26.987], ["W", 8.157, 2.131, 26.987], ["W", 2.997, 6.692, 26.987], ["W", 2.997, 3.955, 26.987], ["Mo", 1.624, 0.466, 15.626], ["Mo", 1.608, 3.168, 15.682], ["Mo", 9.539, 5.78, 15.829], ["Mo", 6.726, 1.293, 15.685], ["Mo", 6.879, 3.912, 15.857], ["Mo", 6.907, 6.66, 15.814], ["Mo", 4.126, 2.198, 15.673], ["Mo", 4.347, 4.854, 15.828], ["Mo", 2.57, 1.872, 13.074], ["Mo", 2.721, 4.48, 13.26], ["Mo", 7.645, 0.002, 13.103], ["Mo", 7.841, 2.611, 13.256], ["Mo", 7.828, 5.306, 13.32], ["Mo", 5.096, 0.927, 13.104], ["Mo", 5.325, 3.575, 13.273], ["Mo", 5.115, 6.422, 13.116], ["Mo", 3.884, 2.749, 10.932], ["Mo", 3.882, 5.451, 10.951], ["Mo", 1.283, 0.915, 10.914], ["Mo", 1.296, 3.654, 10.96], ["Mo", 9.03, 6.357, 10.951], ["Mo", 6.453, 1.829, 10.934], ["Mo", 6.468, 4.545, 10.99], ["Mo", 6.463, 7.273, 10.934], ["W", 5.567, 5.798, 18.01], ["W", 8.148, 2.13, 17.98], ["W", 8.16, 4.867, 18.03], ["W", 2.991, 3.954, 18.006], ["W", 2.976, 1.235, 17.954], ["W", 2.997, 6.715, 17.993], ["W", 5.559, 3.035, 18.01], ["W", 5.567, 0.324, 17.992], ["W", 9.448, 5.783, 20.253], ["W", 1.708, 3.037, 20.243], ["W", 1.707, 0.313, 20.243], ["W", 4.283, 4.869, 20.247], ["W", 4.283, 2.13, 20.245], ["W", 6.865, 6.698, 20.25], ["W", 6.866, 3.953, 20.249], ["W", 6.87, 1.221, 20.241], ["W", 2.998, 6.691, 22.488], ["W", 2.997, 3.954, 22.49], ["W", 2.996, 1.218, 22.489], ["W", 5.578, 5.779, 22.492], ["W", 5.576, 3.041, 22.488], ["W", 5.577, 0.305, 22.491], ["W", 8.158, 4.866, 22.489], ["W", 8.156, 2.13, 22.489], ["N", 8.58, 6.976, 14.462], ["N", 3.405, 0.613, 14.452], ["N", 6.041, 5.165, 14.478], ["N", 3.455, 6.104, 14.468]]}, "run_times": ["r²SCAN relaxation of a bulk crystal, in our DFT code, 2 runs (1 atoms): 4 to 5 s each on 8 vCPUs (AMD EPYC).", "r²SCAN relaxation of the bulk crystals on their common plane lattice, in our DFT code (1 atoms): 45 s on 16 vCPUs (Intel Xeon).", "search for the stack's forms with the learned potentials PET-MAD-XS and PET-MAD, 4 runs (84 atoms): 1,555 to 2,966 s each on 16 vCPUs (AMD EPYC).", "r²SCAN relaxation of the stack, in our DFT code, 12 runs (83 to 84 atoms): 389 to 1,559 s each on 16 vCPUs (AMD EPYC, AMD EPYC 9R45, Intel Xeon, Intel Xeon 6975P-C, Intel Xeon Platinum 8488C).", "r²SCAN single point of a strained bulk crystal, in our DFT code (1 atoms): 36 s on 16 vCPUs (AMD EPYC 9755).", "r²SCAN single point, in our DFT code, 5 runs (34 to 84 atoms): 1,217 to 3,626 s each on 16 vCPUs (AMD EPYC 9755, Intel Xeon, Intel Xeon 6975P-C).", "search for the weakest cut with the learned potentials PET-MAD-XS and PET-MAD, 4 runs (84 atoms): 117 to 153 s each on 16 vCPUs (AMD EPYC, Intel Xeon).", "r²SCAN relaxation of one of the parted halves, in our DFT code, 24 runs (33 to 51 atoms): 56 to 462 s each on 16 vCPUs (AMD EPYC, AMD EPYC 9755, Intel Xeon, Intel Xeon 6975P-C, Intel Xeon Platinum 8488C).", "PBEsol relaxation of a bulk crystal, in our DFT code (1 atoms): 5 s on 8 vCPUs (AMD EPYC).", "PBEsol relaxation of a bulk crystal, in our DFT code (1 atoms): 8 s on 16 vCPUs (AMD EPYC).", "PBEsol single point, in our DFT code, 3 runs (34 to 84 atoms): 218 to 1,069 s each on 16 vCPUs (AMD EPYC, AMD EPYC 9755, Intel Xeon 6975P-C).", "RPBE relaxation of a bulk crystal, in our DFT code (1 atoms): 5 s on 8 vCPUs (AMD EPYC).", "RPBE relaxation of a bulk crystal, in our DFT code (1 atoms): 7 s on 16 vCPUs (AMD EPYC).", "RPBE single point, in our DFT code, 3 runs (34 to 84 atoms): 376 to 965 s each on 16 vCPUs (Intel Xeon, Intel Xeon 6975P-C, Intel Xeon Platinum 8375C).", "r²SCAN transmission in our DFT code, 3 runs (164 atoms): 94 to 102 s each on one H100.", "PBEsol transmission in our DFT code (164 atoms): 97 s on one H100.", "LAK transmission in our DFT code (164 atoms): 119 s on one H100.", "PBEsol+SOC transmission in our DFT code (164 atoms): 439 s on one H100."]}